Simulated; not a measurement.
{"title": "A matched pair for the selective deposition of Ru: Ru(tmm)(CO)₃, with SiMe₃(NMe₂) as the inhibitor, on Ru(0001) and on nitrided HfO₂", "precursor": "Ru(tmm)(CO)₃ [tricarbonyl(trimethylenemethane)ruthenium]", "inhibitor": "SiMe₃(NMe₂) [(dimethylamino)trimethylsilane]", "co-reactant": "H₂ [hydrogen]", "series": ["Selective deposition: Ru(tmm)(CO)₃ [tricarbonyl(trimethylenemethane)ruthenium], after SiMe₃(NMe₂) [(dimethylamino)trimethylsilane], on two surfaces. The first is bare Ru(0001), and the second is each member in turn"], "method": "Plane-wave PAW DFT, on periodic slabs. Learned potentials quenched any glass and proposed the poses and paths, and r²SCAN+rVV10 refined the lowest, so it gives the structures, bond lengths and charges. The other functionals' energies are single points on those structures, with hybrids only where the slab has a gap. A lower pose or path may exist, and only a few sorts of first reaction were searched. On a layer those were up to three sorts at what is left of the surface, and one attack on the inhibitor.", "known_errors": "Such calculations failed our test of whether they predict a measured selectivity. A kinetic rule, which we fixed beforehand, turned their energies into a call of growth on one surface, on the other, or with no selectivity. It was right for 22 of 50 published cases (44%), where always saying “no selectivity” is right for 25. Of the 25 selective cases it got 6 and had 3 backwards, and it called 9 of the other 25 selective. Where all the functionals agreed it was right for 19 of 38. On 24 further cases it got 11, as does that same guess. This tests the slabs, the energies and that rule together, and says nothing of any one energy's accuracy. The simpler comparisons of rates that are given here weren't tested themselves, and neither they nor the methods' agreement should be read as a forecast of whether or where a film grows. Each surface is one small, ideal patch, which is taken to stay as it is. A rate is that of the most reactive site that was found, however scarce, so a face with few such sites can seem as reactive as one with many. Steps, grain boundaries, dirt, later reactions, the precursor's decomposition in the gas and the growth of nuclei are left out, so a ratio of first steps' rates isn't a film's selectivity. This method's transition states missed our check against measurements: r²SCAN+rVV10 put 18 of 19, mostly of small molecules on silicon and metals, lower against the gas than experiments do, and was off by 0.38 eV on average (76% of their mean size, or 3.7 decades in a rate at 250 °C), and rev-vdW-DF2 by 0.30 eV (59%). A second check judged r²SCAN+rVV10's mean errors by pass marks that we fixed beforehand. Its measurements are mostly of small molecules, and its desorptions mostly of weakly bound ones, near 200 K. The 55 free-energy barriers to desorption from metals were 22% off, mostly too high, which passes, but is no better than guessing one value for all (rev-vdW-DF2 was 30% off, mostly too low, and misses). Without Au and Ag r²SCAN+rVV10's error is 32%, which would miss. The 31 on bare oxides and graphite were 18% off, which passes (rev-vdW-DF2 was 29% off, and misses). The 20 prefactors of desorption were 1.5 decades off, mostly too high, which only just passes, but is no better than guessing one value for all. The 16 free-energy barriers to a first reaction on metals were 26% off, mostly too low, which misses (rev-vdW-DF2 was 26% off, mostly too low, and misses). The 14 free-energy barriers to a layer's decomposition on metals were 51% off, mostly too high, which misses, and is no better than guessing one value for all (rev-vdW-DF2 was 50% off, and misses). The worst was four times too high, in a perfect layer that left its fragments no free site, and 3 more layers gave no value. The 10 chances that a precursor reacts at a collision were 4.2 decades off, too high in 8, which misses, and is no better than guessing one value for all (rev-vdW-DF2 was 4.0 decades off, too high in 8, and misses). About half of those references are our estimates from the dose that saturates a face, whereas the calculation is for its best site. The 12 chances that H₂ or CH₄ reacts at a collision with a metal were 1.6 decades off, too high in 12, which passes (rev-vdW-DF2 was 1.0 decades off, too high in 10, and passes). The 43 full layers' densities were 27% off, which misses. On metals the outcome was right for 42 of 43 molecules that react on heating, and 18 of 27 that leave whole, which misses. Another 5 of its slowest cases hadn't ended. No rate was checked for a precursor of Mo, Ru or Hf, on a native oxide, or for any precursor on a layer. The nitrided HfO₂ slab isn't in its lowest form. The values here count from the slab as it was prepared, unless they say otherwise. We didn't test whether a state has taken a lower form.", "definitions": "Energies are electronic ones, in eV, with no zero-point term. A binding energy, a top and a reaction energy count from the surface and the molecule apart, and are negative where they lie lower. A reaction's top is its highest saddle, or what stands in for one, and its products may lie higher still. Its barrier is that top above the whole molecule's bound state, as it's given. No barrier was searched between that state and the gas or a path's start, so the desorption barrier is taken as the binding's size. A reaction's values are those of the site where its path was followed, and its product may lie lower at another. A table of the fastest reaction's rates takes each method's own fastest at each temperature. But on a layer each reaction's way in from the gas was followed too, and gives the top where it's the harder step. A layer's loss counts from the intact layer, with any co-reactant apart. It's that of one of the better-held molecules, so a weaker one may go sooner, and the last ones later. A method that has no value for it is given r²SCAN+rVV10's in the fates. Those and the uptakes are a freshly dosed layer's, before any co-reactant. A star marks what is bound to the surface, and ·H a molecule or ligand that has taken up a hydrogen.", "rates": {"about": "Rates are by transition-state theory, from each named method's energies on r²SCAN+rVV10's structures, with a value for each temperature. The spread is the range of the methods' logarithms. rev-vdW-DF2 and optB88-vdW are close kin, so their agreement shows little. Gases are ideal, with their translation, rigid rotation, symmetry number and spin. Calculated vibrations are r²SCAN+rVV10's harmonic ones, of the whole molecule and of the surface's light atoms that it engages. A small imaginary one counts as real, and any under 50 cm⁻¹ is raised to that. Estimated vibrations come from a rule of ours, which turns a gas's rigid motions into soft vibrations and is fitted to calculated ones, so their prefactors are only typical ones. On 919 calculated states, most of them outside that fit, it misses the free energy's thermal part by 12% on average (about 13-fold in a rate at 280 °C), and by far more with bulky ligands, so it's shifted to match a like calculated state where there is one. For a bulky precursor that is bonded or reacting on an insulator's layer, that shift instead comes from fits of ours to how tightly its structure is held, made on about 4,000 calculated states. With each face left out in turn, they miss those states' thermal part by 5% on average (about threefold in a rate at 250 °C). They're less sure in the most crowded states, and at a top that is no saddle. On a conductor's layer the same fits are used, and are less sure, since they were made on insulators. They're corrected there by half of their mean miss on the clean face, for that precursor or else for others. Every site is taken to cover 0.2 nm², to match the calculated one, to ignore its neighbours and to trap each molecule that strikes it while it's empty. Desorption follows from that by detailed balance. “At once” marks a constant over kT/h, about 10¹³ s⁻¹, where this theory fails and no spread is given. A reaction's rate is how fast an unreacted site is converted for good, if that were its only reaction. A product can fall back until its by-product leaves, or until a further step uses it up, which is assumed to take a second. Only the time that a site spends unreacted is counted, unless a reaction's note says otherwise, so a rate can exceed that step's. A layer's group that leaves as a molecule counts as lost only once it's in the gas. An H atom that splits off an arriving molecule on a metal is assumed not to return. The rate includes the wait for a molecule, so it can't exceed the collisions, and methods that all reach that limit may still differ on the barrier. Tunnelling, other conformers and a weakly bound molecule's free gliding are left out, so the spread isn't the whole error. These are single steps on an ideal face, and not rates of growth.", "celsius": [150, 250, 350], "pressures_Pa": {"precursor": 10, "inhibitor": 100, "co-reactant": 100}}, "surfaces": {"Ru(0001)": {"is": "bare Ru(0001)", "work_function_eV": {"r²SCAN+rVV10": 5.15}}, "nitrided HfO₂": {"is": "aminated monoclinic HfO₂(001), with 3.8 bridging NH₂ and 3.8 bridging OH per nm²", "slab's_band_edges_from_the_vacuum_eV": {"r²SCAN+rVV10": {"highest_filled": -6.02, "lowest_empty": -1.75}, "HSE06-D3(BJ)": {"highest_filled": -6.7, "lowest_empty": -1.33}}}}, "precursor_on_the_clean_surfaces": {"Ru(0001)": {"cell": "1.01 nm², 64 atoms before the gas, 3×3 k-points and 540 eV", "doubts": ["Some of these results are doubtful; see the notes after them."], "whole_molecule": {"held_by": "10 bonds between its C and the face's Ru, 3 bonds between its Ru and the face's Ru and 1 bond between its O and the face's Ru", "shortest_distances_Å": {"its C to the face's Ru": 2.0, "its Ru to the face's Ru": 2.66, "its O to the face's Ru": 2.19}, "its_most_stretched_bond": "Ru–C, by 61%", "bader_charge_of_the_bound_molecule_e": -1.39, "binding_energy_eV": {"r²SCAN+rVV10": -4.17, "rev-vdW-DF2": -3.54, "optB88-vdW": -3.2, "spread": "0.97 eV (23%)"}, "vibrations": "calculated", "desorption": {"log10_prefactor_per_second_at_250_C": 18.9, "log10_rate_constant_per_second": {"r²SCAN+rVV10": [-32.3, -22.5, -15.8], "rev-vdW-DF2": [-24.7, -16.3, -10.7], "optB88-vdW": [-20.7, -13.1, -8.0], "spread": [11.6, 9.4, 7.8]}}}, "fastest_reaction_by_r²SCAN+rVV10_at_250_C": {"equation": "Ru(tmm)(CO)₃ → C₇H₅O₃Ru* + H*, by C–H scission", "doubts": ["Its top is the highest structure on the lowest way through all that DFT's search calculated, and may be no true saddle.", "Some of these results are doubtful; see the notes after them."], "sort": "scission of one of its C–H bonds", "lengths_at_its_top_Å": {"C–H, parting": 1.57}, "bader_charge_of_the_gas's_atoms_at_its_end_e": -1.74, "reaction_energy_eV": {"r²SCAN+rVV10": -4.55, "rev-vdW-DF2": -3.88, "optB88-vdW": -3.49, "spread": "1.06 eV (23%)"}, "vibrations": "calculated", "log10_prefactor_per_second_at_250_C": 13.1, "notes_on_the_results": {"doubts": ["An approximate top stands in for its transition state, so its rate is rough."]}}, "other_reactions": [{"equation": "Ru(tmm)(CO)₃ → Ru(tmm)(CO)₂* + CO*", "doubts": ["Some of these results are doubtful; see the notes after them."], "r²SCAN+rVV10": {"reaction_energy_eV": -4.26}, "notes_on_the_results": {"doubts": ["At 250 °C its product mostly falls back.", "Its top has no imaginary vibration among the atoms that were moved, so it's very flat, or needs more of the face to move.", "Its reaction energy is that of a lower form of the product, to which no way was calculated."]}}], "notes_on_the_results": {"doubts": ["The bound molecule has a bond far longer than in the gas (Ru–C, by 61%), so it's only loosely called whole. Its binding, and the barriers that count from it, are those of a molecule that has already opened or partly come apart."]}}, "nitrided HfO₂": {"cell": "1.06 nm², 128 atoms before the gas, 1×1 k-points and 540 eV", "doubts": ["Some of these results are doubtful; see the notes after them."], "whole_molecule": {"held_by": "no bond or hydrogen bond, going by distances", "shortest_distances_Å": {"its O to the face's Hf": 2.98}, "bader_charge_of_the_bound_molecule_e": -0.02, "binding_energy_eV": {"r²SCAN+rVV10": -0.68, "rev-vdW-DF2": -0.47, "optB88-vdW": -0.7, "HSE06-D3(BJ)": -0.74, "ωB97M-V": -0.74, "spread": "0.27 eV (40%)"}, "vibrations": "calculated", "desorption": {"log10_prefactor_per_second_at_250_C": 17.3, "log10_rate_constant_per_second": {"r²SCAN+rVV10": [10.5, 11.8, 12.7], "rev-vdW-DF2": ["at once", "at once", "at once"], "optB88-vdW": [10.3, 11.6, 12.5], "HSE06-D3(BJ)": [9.8, 11.2, 12.2], "ωB97M-V": [9.8, 11.2, 12.2]}}}, "fastest_reaction_by_r²SCAN+rVV10_at_250_C": {"equation": "Ru(tmm)(CO)₃ → Ru(tmm)(CO)₂* + CO", "sort": "loss of its CO to the gas", "lengths_at_its_top_Å": {"Ru–C, parting": 2.89, "Ru–O, forming": 3.01}, "reaction_energy_with_the_by_product_in_the_gas_eV": {"r²SCAN+rVV10": 0.85, "rev-vdW-DF2": 1.04, "optB88-vdW": 0.79, "HSE06-D3(BJ)": 0.68, "ωB97M-V": 0.52, "spread": "0.52 eV (61%)"}, "the_same_with_the_product_settled_to_a_lower_form_which_the_rates_do_not_use_eV": {"r²SCAN+rVV10": 0.73, "rev-vdW-DF2": 0.92, "optB88-vdW": 0.68, "HSE06-D3(BJ)": 0.56, "ωB97M-V": 0.47, "spread": "0.45 eV (62%)"}, "desorption_barrier_of_the_by_product_eV": {"r²SCAN+rVV10": 0.41, "rev-vdW-DF2": 0.29, "optB88-vdW": 0.34, "HSE06-D3(BJ)": 0.27, "ωB97M-V": 0.27, "spread": "0.14 eV (34%)"}, "vibrations": "calculated", "log10_prefactor_per_second_at_250_C": 13.7, "notes_on_the_results": {"doubts": ["A path with a saddle 0.24 eV lower was passed over, for its poorer product or its other stages."]}}, "other_reactions": [{"equation": "N–H* + Ru(tmm)(CO)₃ → N–Ru(CO)₃(tmm·H)*", "doubts": ["Some of these results are doubtful; see the notes after them."], "r²SCAN+rVV10": {"reaction_energy_eV": -0.22}, "notes_on_the_results": {"doubts": ["At 250 °C its product mostly falls back.", "Its reaction energy is that of a lower form of the product, to which no way was calculated."]}}, {"equation": "O–H* + Ru(tmm)(CO)₃ → O–Ru(CO)₃(tmm·H)*", "doubts": ["Some of these results are doubtful; see the notes after them."], "r²SCAN+rVV10": {"reaction_energy_eV": -0.63}, "notes_on_the_results": {"doubts": ["Another proposed path, which might be lower, came to nothing in DFT.", "On its path the molecule comes near its periodic image, so the values include that contact.", "A path with a saddle 0.23 eV lower was passed over, for its poorer product or its other stages."]}}], "notes_on_the_results": {"doubts": ["The search for poses also met a reacted state (Ru(tmm)(CO)₃ → RuC₇H₆O₃(NH₂)*, with what it took from the face in brackets) at about -0.9 eV in r²SCAN+rVV10, below the bound molecule and every product on the surface that is given. No path to it is given, so the molecule may be held more firmly than these values and rates suggest."]}}}, "inhibitor_on_the_clean_surfaces": {"Ru(0001)": {"cell": "1.01 nm², 64 atoms before the gas, 3×3 k-points and 510 eV", "whole_molecule": {"held_by": "1 bond between its N and the face's Ru", "shortest_distances_Å": {"its N to the face's Ru": 2.35}, "its_most_stretched_bond": "Si–N, by 5%", "bader_charge_of_the_bound_molecule_e": 0.03, "binding_energy_eV": {"r²SCAN+rVV10": -1.45, "rev-vdW-DF2": -1.1, "optB88-vdW": -1.15, "spread": "0.35 eV (24%)"}, "vibrations": "calculated", "desorption": {"log10_prefactor_per_second_at_250_C": 18.7, "log10_rate_constant_per_second": {"r²SCAN+rVV10": [1.7, 5.0, 7.2], "rev-vdW-DF2": [5.9, 8.4, 10.0], "optB88-vdW": [5.3, 7.9, 9.6], "spread": [4.2, 3.4, 2.8]}}}, "fastest_reaction_by_r²SCAN+rVV10_at_250_C": {"equation": "SiMe₃(NMe₂) → C₅H₁₄NSi* + H*, by C–H scission", "doubts": ["Some of these results are doubtful; see the notes after them."], "sort": "scission of one of its C–H bonds", "lengths_at_its_top_Å": {"C–H, parting": 1.45}, "bader_charge_of_the_gas's_atoms_at_its_end_e": -0.6, "reaction_energy_eV": {"r²SCAN+rVV10": -2.25, "rev-vdW-DF2": -1.81, "optB88-vdW": -1.68, "spread": "0.57 eV (25%)"}, "vibrations": "calculated", "log10_prefactor_per_second_at_250_C": 12.0, "notes_on_the_results": {"doubts": ["Its reaction energy is that of a lower form of the product, to which no way was calculated."]}}, "other_reactions": [{"equation": "SiMe₃(NMe₂) → SiMe₃* + NMe₂*", "doubts": ["Some of these results are doubtful; see the notes after them."], "r²SCAN+rVV10": {"reaction_energy_eV": -2.14}, "notes_on_the_results": {"doubts": ["No path was found.", "On its path the molecule comes near its periodic image, so the values include that contact.", "Its reaction energy is that of a lower form of the product, to which no way was calculated."]}}]}, "nitrided HfO₂": {"cell": "1.06 nm², 128 atoms before the gas, 1×1 k-points and 540 eV", "whole_molecule": {"held_by": "1 hydrogen bond between its N and the face's H", "shortest_distances_Å": {"its N to the face's H": 2.1}, "bader_charge_of_the_bound_molecule_e": 0.02, "binding_energy_eV": {"r²SCAN+rVV10": -0.72, "rev-vdW-DF2": -0.6, "optB88-vdW": -0.81, "HSE06-D3(BJ)": -0.86, "ωB97M-V": -0.77, "spread": "0.26 eV (36%)"}, "vibrations": "calculated", "desorption": {"log10_prefactor_per_second_at_250_C": 17.4, "log10_rate_constant_per_second": {"r²SCAN+rVV10": [10.1, 11.5, 12.5], "rev-vdW-DF2": [11.5, 12.7, "at once"], "optB88-vdW": [9.0, 10.6, 11.7], "HSE06-D3(BJ)": [8.5, 10.2, 11.3], "ωB97M-V": [9.5, 11.0, 12.0], "spread": [3.0, 2.5, null]}}}, "fastest_reaction_by_r²SCAN+rVV10_at_250_C": {"equation": "O–H* + SiMe₃(NMe₂) → O–SiMe₃* + HNMe₂", "doubts": ["Its top is the highest structure on the lowest way through all that DFT's search calculated, and may be no true saddle.", "Some of these results are doubtful; see the notes after them."], "sort": "exchange of its NMe₂ with the face's O–H", "lengths_at_its_top_Å": {"O–H, parting": 1.65, "H–N, forming": 1.07, "Si–O, forming": 2.31}, "reaction_energy_with_the_by_product_in_the_gas_eV": {"r²SCAN+rVV10": -0.18, "rev-vdW-DF2": -0.06, "optB88-vdW": -0.22, "HSE06-D3(BJ)": -0.29, "ωB97M-V": -0.26, "spread": "0.23 eV (128%)"}, "desorption_barrier_of_the_by_product_eV": {"r²SCAN+rVV10": 0.37, "rev-vdW-DF2": 0.3, "optB88-vdW": 0.42, "HSE06-D3(BJ)": 0.39, "ωB97M-V": 0.38, "spread": "0.12 eV (32%)"}, "vibrations": "calculated", "log10_prefactor_per_second_at_250_C": 9.5, "notes_on_the_results": {"doubts": ["An approximate top stands in for its transition state, so its rate is rough."]}}, "other_reactions": [{"equation": "SiMe₃(NMe₂) → SiMe₃* + NMe₂*", "r²SCAN+rVV10": {"reaction_energy_eV": 0.06}, "notes_on_the_results": {"doubts": ["At 250 °C its product mostly falls back."]}}, {"equation": "N–H* + SiMe₃(NMe₂) → N–SiMe₃* + HNMe₂", "r²SCAN+rVV10": {"reaction_energy_with_the_by_product_in_the_gas_eV": -0.28}, "notes_on_the_results": {"doubts": ["A path with a saddle 0.75 eV lower was passed over, for its poorer product or its other stages."]}}]}}, "inhibitor_layers": {"Ru(0001)": {"form": "a layer of SiC₅H₁₄N from SiMe₃(NMe₂), held by C–Ru and N–Ru bonds (SiMe₃(NMe₂) → SiC₅H₁₄N* + ½ H₂)", "molecules_in_the_cell": 3, "molecules_per_nm2": 1.9, "height_Å": 5.4, "bonds_to_the_face": {"C–Ru": {"for_each_molecule": 3.0, "mean_Å": 2.33}, "N–Ru": {"for_each_molecule": 1.0, "mean_Å": 2.34}}, "share_of_the_face_hidden_from_above": 0.8, "widest_opening_from_above_Å": 1.8, "widest_opening_with_one_missing_Å": 7.6, "energy_of_adding_the_first_eV": {"r²SCAN+rVV10": -1.65, "rev-vdW-DF2": -1.35, "optB88-vdW": -1.29, "spread": "0.36 eV (22%)"}, "loss_by_heat": {"equation": "C₅H₁₄NSi* → CH₂* + C₄H₁₂NSi*", "doubts": ["Only the scission of one of each molecule's Si–C bonds was searched. Its other bonds may part far sooner.", "Some of these results are doubtful; see the notes after them."], "reaction_energy_eV": {"r²SCAN+rVV10": -0.73, "rev-vdW-DF2": -0.68, "optB88-vdW": -0.59, "spread": "0.14 eV (19%)"}, "vibrations": "calculated and estimated", "log10_rate_of_crossing_its_top_per_molecule_per_second": {"r²SCAN+rVV10": [10.1, 10.6, 11.0], "rev-vdW-DF2": [10.3, 10.8, 11.1], "optB88-vdW": [9.4, 10.1, 10.5], "spread": [0.9, 0.7, 0.6]}, "notes_on_the_results": {"doubts": ["By r²SCAN+rVV10 at 250 °C its product mostly falls back, so its rate of crossing is an upper limit on its decomposing by this path.", "Another proposed path, which might be lower, came to nothing in DFT.", "In C₅H₁₄NSi* → CH₂* + C₄H₁₂NSi* nothing was followed to the gas. Its products were reached by no joined path, and may still lie far above their lowest places. So the molecule may decompose nearly as fast as it crosses that top.", "Its reaction energy is that of a lower form of the product, to which no way was calculated."]}}, "loss_by_H₂": {"equation": "C₅H₁₄NSi* + H₂ → SiMe₃(NMe₂) + H*", "doubts": ["Some of these results are doubtful; see the notes after them."], "reaction_energy_with_the_by_product_in_the_gas_eV": {"r²SCAN+rVV10": 0.61, "rev-vdW-DF2": 0.45, "optB88-vdW": 0.54, "spread": "0.16 eV (26%)"}, "vibrations": "calculated", "log10_rate_per_molecule_per_second": {"r²SCAN+rVV10": [-1.6, 2.5, 4.5], "rev-vdW-DF2": [1.6, 3.6, 3.9], "optB88-vdW": [2.0, 3.4, 3.5], "spread": [3.6, 1.1, 1.0]}, "notes_on_the_results": {"doubts": ["Its path passes through a minimum at -1.14 eV in r²SCAN+rVV10, and its rate includes the wait there, with another state's vibrations standing in for that minimum's.", "This is of H₂'s binding. The face has rearranged under the bound molecule, in that 2 of its Ru–C and 1 of its Ru–H bonds parted. The binding includes that, and no barrier to it was searched for.", "This is of H₂'s binding. The bound molecule has a bond far longer than in the gas (H–H, by 31%), so it's only loosely called whole.", "The layer is crowded, in that its weakest molecule gains 0.4 eV less than a lone one in r²SCAN+rVV10. Any one molecule's loss can relieve that, so a fast loss may only thin the layer."]}}}, "nitrided HfO₂": {"no_layer": "No layer was built, since by r²SCAN+rVV10 the whole molecule leaves within a second even at 100 °C, and no reaction that was found would leave a lasting product within an hour at 1 kPa and up to 400 °C."}}, "precursor_on_a_full_layer": {"Ru(0001)": {"note": "These take the layer as given, though r²SCAN+rVV10 doesn't show it to stay at 150 or 250 or 350 °C.", "cell": "1.57 nm², with 163 atoms in the slab and its layer, 2×2 k-points and a cutoff of 540 eV", "not_searched": ["No attack on the inhibitor was searched, since none of the usual sorts suits it and this precursor."], "whole_molecule": {"held_by": "no bond or hydrogen bond, going by distances", "shortest_distances_Å": {"its O to an inhibitor's H": 2.4}, "height_of_its_Ru_above_the_undisturbed_layer's_highest_heavy_atom_Å": 2.3, "bader_charge_of_the_bound_molecule_e": -0.02, "binding_energy_eV": {"r²SCAN+rVV10": -0.45, "rev-vdW-DF2": -0.33, "optB88-vdW": -0.55, "spread": "0.22 eV (49%)"}, "vibrations": "estimated", "desorption": {"log10_rate_constant_per_second": {"r²SCAN+rVV10": ["at once", "at once", "at once"], "rev-vdW-DF2": ["at once", "at once", "at once"], "optB88-vdW": [12.3, "at once", "at once"]}}}, "notes_on_the_results": {"doubts": ["The whole precursor binds more strongly once it has entered between the inhibitors, which is listed as a reaction."]}}}, "precursor_on_a_layer_with_one_molecule_missing": {"Ru(0001)": {"note": "These take the layer as given, though r²SCAN+rVV10 doesn't show it to stay at 150 or 250 or 350 °C.", "cell": "1.57 nm², with 142 atoms in the slab and its layer, 2×2 k-points and a cutoff of 540 eV", "not_searched": ["No further reaction was searched, since in the learned potential the precursor reacts freely with the face itself."], "whole_molecule": {"held_by": "bonding of its C to the face's Ru, bonding of its Ru to the face's Ru and bonding of its O to the face's Ru", "shortest_distances_Å": {"its Ru to the face's Ru": 2.62, "its C to the face's Ru": 1.95}, "height_of_its_Ru_above_the_undisturbed_layer's_highest_heavy_atom_Å": -2.3, "bader_charge_of_the_bound_molecule_e": -1.38, "binding_energy_eV": {"r²SCAN+rVV10": -3.9, "rev-vdW-DF2": -3.33, "optB88-vdW": -3.19, "spread": "0.71 eV (18%)"}, "vibrations": "estimated", "desorption": {"log10_prefactor_per_second_at_250_C": 19.0, "log10_rate_constant_per_second": {"r²SCAN+rVV10": [-27.3, -18.4, -12.4], "rev-vdW-DF2": [-20.4, -12.9, -7.8], "optB88-vdW": [-18.8, -11.6, -6.7], "spread": [8.5, 6.8, 5.7]}}}, "fastest_reaction_by_r²SCAN+rVV10_at_250_C": {"equation": "Ru(tmm)(CO)₃ → Ru(tmm)(CO)₂* + CO*", "doubts": ["Some of these results are doubtful; see the notes after them."], "sort": "scission of its Ru–CO bond", "reaction_energy_eV": {"r²SCAN+rVV10": -3.65, "rev-vdW-DF2": -2.98, "optB88-vdW": -2.99, "spread": "0.67 eV (18%)"}, "vibrations": "estimated", "notes_on_the_results": {"doubts": ["Its energy rises all the way to its products, with no transition state. By r²SCAN+rVV10 at 250 °C its product mostly falls back, so its rate rests on the assumed further step, and would be higher if that is quicker, as when its parts move apart on the metal or one of them desorbs."]}}}}, "comparison": {"about": "These are calculated steps on ideal slabs, and no forecast of whether or where a film grows, even where the methods agree. A rule that we built on such steps called 22 of 50 published cases of selective deposition rightly (44%), where always saying “no selectivity” gets 25. What follows comes from the same states as the rates above. The precursor's uptake is how often an empty site gains it for at least a second. Where the bound molecule stays that long, every collision is assumed to count, less any that a calculated saddle before that state turns back. Otherwise it's the collisions times the chance of its likeliest reaction that leaves its central atom there. It has a range where a product can fall back or carry that atom off, or where the whole molecule, if it ignored its neighbours, would fill most sites but leaves within a second, as the further step that uses that state up takes a second or no time. Where r²SCAN+rVV10 has a by-product leave within that second, its calculated exit is the further step, and gives no range. By our own criterion the inhibitor stays where a lone molecule takes the layer's form within 100 s at 100 Pa, and then can't return to the gas within a second. A form that loses an H to a metal, or an acidic one to a bare metallic nitride's N or a metal's adsorbed O (whose hop to the metal is assumed), stays instead unless it's over 0.2 eV uphill in free energy, with that H adsorbed or gone as H₂ at 0.1 Pa, and always where we lack the H's energy. The layer is then taken to be complete, unless heat removes one of its molecules, or takes one over the top of a scission on a metal (other than a β hydrogen's), within a second, which may only thin it, and the precursor then has no rate. Nor has it where a form that wouldn't last crosses such a top, or loses one of two fragments other than H, sooner than it returns to the gas. Otherwise, where no form stays the surface is taken to be clean, though a few molecules may still break there, and where only another form does, whose layer wasn't calculated, the precursor has no rate. A layer is full by our own cut-off on what a further molecule gains, and a missing molecule's site is as it was before the inhibitor came. Further bonds, cross-links and reactions of a molecule's leftover ligands are left out, and only a few sorts of loss were searched. A form that has given off a by-product is assumed not to return, though on a hydroxylated oxide it might, by taking a neighbouring OH's proton.", "the_inhibitor's_fate": {"Ru(0001)": {"note": "These leave out a possible way of decomposing, which wasn't searched.", "r²SCAN+rVV10": ["thins or decomposes", "thins or decomposes", "thins or decomposes"], "rev-vdW-DF2": ["thins or decomposes", "thins or decomposes", "thins or decomposes"], "optB88-vdW": ["thins or decomposes", "thins or decomposes", "thins or decomposes"]}, "nitrided HfO₂": {"r²SCAN+rVV10": ["reacts too slowly to stay", "reacts too slowly to stay", "reacts too slowly to stay"], "rev-vdW-DF2": ["reacts too slowly to stay", "reacts too slowly to stay", "reacts too slowly to stay"], "optB88-vdW": ["reacts too slowly to stay", "reacts too slowly to stay", "reacts too slowly to stay"], "HSE06-D3(BJ)": ["reacts too slowly to stay", "reacts too slowly to stay", "reacts too slowly to stay"], "ωB97M-V": ["reacts too slowly to stay", "reacts too slowly to stay", "reacts too slowly to stay"]}}, "log10_of_the_precursor's_uptake_on_Ru(0001)_over_that_on_nitrided HfO₂": {"without the inhibitor": {"r²SCAN+rVV10": ["14.9 to 16.3", "12.8 to 13.9", 12.3], "rev-vdW-DF2": ["17.4 to 19.1", "14.8 to 16.2", "13.0 to 14.1"], "optB88-vdW": [15.2, 13.1, 11.5], "spread": [3.9, 3.1, 2.6]}}, "at_250_C": {"the inhibitor": "By r²SCAN+rVV10, on Ru(0001) the inhibitor thins or decomposes, and on nitrided HfO₂ it reacts too slowly to stay. On Ru(0001) heat breaks up a better-held molecule of the layer in very roughly 10^-11 s (C₅H₁₄NSi* → CH₂* + C₄H₁₂NSi*, -0.7 eV), though its fragments may rejoin. What that leaves can differ from the calculated gap. On Ru(0001) H₂ removes a better-held molecule of the layer in about 10^-3 s (C₅H₁₄NSi* + H₂ → SiMe₃(NMe₂) + H*, +0.6 eV), which may only thin it, as it's crowded. What that leaves can differ from the calculated gap.", "without the inhibitor": "By r²SCAN+rVV10, on Ru(0001) the precursor binds by 4.2 eV and stays, and is assumed to be taken up at every collision, which is an upper limit, as any barrier on its way in is left out. On Ru(0001) its bound state already has a bond far longer than in the gas, and so is partly reacted. On nitrided HfO₂ the precursor is taken up by reacting (Ru(tmm)(CO)₃ → Ru(tmm)(CO)₂* + CO), at about 10^-10 s⁻¹, or at about 10^-9 s⁻¹ if the product of another path (N–H* + Ru(tmm)(CO)₃ → N–Ru(CO)₃(tmm·H)*), which can fall back, is used up at once. On nitrided HfO₂ that reaction may have an easier way than the one that is given, so the rate may be too low. On nitrided HfO₂ a reaction whose path wasn't found could be faster. Its calculated uptake is at least tenfold faster on Ru(0001) by all 3 methods."}}, "run_times": {"about": "Measured hours of all the calculations that this pair draws on, most of which other records share. A card is a GPU.", "programs": ["dft", "dft", "PET-MAD-S 1.6.0", "simple-dftd3 1.7"], "r²SCAN+rVV10": {"core_hours": 2113.17}, "rev-vdW-DF2": {"core_hours": 167.86}, "optB88-vdW": {"core_hours": 185.56}, "HSE06-D3(BJ)": {"core_hours": 139.24, "card_hours": 0.01}, "ωB97M-V": {"core_hours": 378.63, "card_hours": 0.01}, "searches, and other runs": {"core_hours": 611.64, "card_hours": 0.31}}}